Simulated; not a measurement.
{"formula": "Ba2PdAu3Sn4", "space_group": "P-4m2", "property": "orbital make-up of the electronic states", "method": {"name": "r²SCAN, with Löwdin's projections of the states", "program": "our DFT code", "known_error": "In our tests on 61 crystals, our DFT code and VASP agreed within 0.05 eV on a centre and 1 point on a share nine times in ten, but another choice of orbitals often changes a share by 10 to 60% of itself, and typically moves a centre by 0.1 eV, or by 0.3 for an early metal's d and 0.7 for a metal's p."}, "notes": ["Our DFT code projects the states on free atoms' orbitals, made orthogonal by Löwdin's method, and our own script averages over energy, so counts and shares are approximate.", "A shell's centre is the mean energy of the middle 80% of its filled states, over all its element's atoms, and its marks are the means around their 10% and 90% points. Its count includes its share of the bonds, so a formally empty shell has one too.", "Energies are from the Fermi level, and states are counted down to −12 eV, or −17 for Ba 5p, Sn 5s and Sn 5p. A shell may have gaps between its marks, so its centre is a mean and needn't be a level. Weight in a distant band can pull a mark far out, and the centre too.", "Densities of states are of both spins, and are converged to about 5%, except beside narrow peaks and in dips. Those at the Fermi level are averaged over about 0.1 eV, so beside a steep edge they take in its tail.", "The rest of the states lies in shells that aren't named, such as most elements' outer s, or in no orbital, as between the atoms. Most metals' empty p shells aren't projected on, so their neighbours' counts and shares take in part of that weight.", "The empty d shell of Ba is projected on for the shares, and not for the counts.", "The d shell of Ba is wide enough to take in part of the neighbours' states, so its weight at the Fermi level can be too high.", "These states are calculated without spin–orbit coupling, which would split Au 5d, Ba 5p and Sn 5p."], "structure": {"cell": {"a": 4.817, "c": 11.149}, "sites": [["Ba", "2g", 0, 0.5, 0.2435], ["Pd", "1a", 0, 0, 0], ["Au", "1b", 0.5, 0.5, 0], ["Au", "2g", 0, 0.5, 0.6342], ["Sn", "1c", 0.5, 0.5, 0.5], ["Sn", "1d", 0, 0, 0.5], ["Sn", "2g", 0, 0.5, 0.8833]], "relaxed_in": "r²SCAN", "starting_structure": "a calculated one from the Alexandria database"}, "values": {"filled_shells": {"Ba 5p": {"electrons_per_atom": 6.0, "centre_eV": -13.68, "lower_mark_eV": -13.8, "upper_mark_eV": -13.2}, "Pd 4d": {"electrons_per_atom": 9.4, "centre_eV": -2.9, "lower_mark_eV": -3.9, "upper_mark_eV": -1.7}, "Au 5d": {"electrons_per_atom": 9.7, "centre_eV": -4.93, "lower_mark_eV": -5.8, "upper_mark_eV": -3.7}, "Sn 5s": {"electrons_per_atom": 1.6, "centre_eV": -7.3, "lower_mark_eV": -9.4, "upper_mark_eV": -2.2}, "Sn 5p": {"electrons_per_atom": 3.1, "centre_eV": -2.8, "lower_mark_eV": -6.4, "upper_mark_eV": -0.4}}, "states_at_the_fermi_level_per_eV_per_atom": 0.47, "mean_states_per_eV_per_atom_in_ranges_from_the_fermi_level": {"−1.5 to 0 eV": 0.5, "−0.3 to 0 eV": 0.51, "0 to 0.3 eV": 0.44, "0 to 1.5 eV": 0.36}, "shares_at_the_fermi_level_percent": {"Sn 5p": 47, "Ba 5d": 22, "Au 5d": 7, "Sn 5s": 7, "Pd 4d": 7, "the rest": 10}, "states_at_the_fermi_level_per_eV_per_atom_of_its_element": {"Ba 5d": 0.52, "Pd 4d": 0.31, "Au 5d": 0.11, "Sn 5s": 0.08, "Sn 5p": 0.55}}, "ground_state": {"method": "r²SCAN", "program": "our DFT code", "energy_above_hull_meV_per_atom": 5, "magnetic_order": "none"}, "notes_on_the_results": {"notes": ["Within 1.5 eV of the Fermi level the density of states, per eV and atom and averaged over about 0.1 eV, is highest (0.60) at −1.40 eV. Within 1.5 eV of the Fermi level it is lowest (0.26) at +1.05 eV."]}, "run_times": {"this_property": ["Our DFT code, r²SCAN single point with density of states, 2 runs (10 atoms, 256 k-points, 1,176-point k-mesh for the density of states): 41 to 50 s each on 16 vCPUs (AMD EPYC).", "Of these, the runs added for the analysis of the shells (methods run: r²SCAN) used 13 vCPU-minutes.", "Of these, the runs added for the analysis of the Fermi level (methods run: r²SCAN) used 11 vCPU-minutes.", "A calculation may also rest on runs that weren't added for it."]}}